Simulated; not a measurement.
{"material": "TaB on AlN(0001)", "family": "contacts to nitride semiconductors", "design": {"semiconductor": "AlN", "face": "(0001)", "contact": "TaB"}, "name": "TaB on AlN(0001)", "semiconductor": "AlN", "semiconductor_face": "(0001)", "contact": "TaB", "contact_structure": "relaxed from COD 2310099", "contact_space_group": "Cmcm", "spin": "none, so any magnetic order is left out", "terminating_element": null, "segregated_element": null, "method": "Periodic cells of alternating semiconductor and contact, each with two interfaces and its own orientation of the contact, which takes the strain. The learned potential PET-MAD chose each cell's endings and arrangement. Our DFT code then relaxed all but the semiconductor's middle in r²SCAN (PAW, 480 eV). A barrier joins r²SCAN's Fermi level to the bulk's HSE06 band edges through the electrostatic potential in that middle, with spin–orbit coupling in the valence edge. It is the named face's, and the interface energy is the mean of that face's and the opposite one's. The interface energy is against the bulk semiconductor and the strained contact, whose strain energy is the learned potential's, at the chemical potentials given, which are in the middle of any range that is left free, and against the pure element for any added atoms. That with no reservoir has each cell at the potentials that favour it least, of those that the two crystals allow. A relaxation has settled once its forces are under 0.12 eV/Å and the next step promises under 0.03 eV, or once they are under 0.35 eV/Å and two steps have gained under 0.03 eV.", "check_against_measurements": {"summary": "This method failed its comparison with measurements on such contacts. Against published electron barriers of 13 contacts on GaN and AlN, it was 1.16 eV off (root mean square), though studies of n-type and p-type layers differ by more than that among themselves. Within one study, the difference between two contacts was 1.00 eV off, which is worse than the 0.42 eV of predicting none. AlGaN₂, BN, most compounds and interface energies are unchecked. That comparison came before the search was made to favour stoichiometric faces, and a rerun of most of its cases was still worse than predicting none. The calculated gaps of GaN and AlN are 3.15 and 5.61 eV, against a measured 3.43 (Liu et al., MRS Proceedings) and 6.02 (Physical Review B 82, 075208, 2010). So these values are this method's, and aren't known to be a real contact's.", "properties": {}}, "notes": ["on this polar face the barrier is rough, as the potential's slope in the semiconductor's middle is followed in a straight line to the face", "every interface is clean and at 0 K; the search lets the outer 3 to 4 Å of each crystal mix, which for a reactive metal can take up most or all of the contact, as that may be only 11 Å thick", "the search is short and can miss the lowest arrangement, and the barriers have no image lowering or band bending", "the k-mesh is shifted to leave out the zone's centre, so states at a band's very edge aren't sampled; a negative barrier means that the Fermi level lies in the band, and its size is rough", "VASP supplied the band edges' small steps from the k-mesh to the true extrema, and the spin–orbit shift", "in choosing the cells, any more or less N than a stoichiometric face has was priced at whichever end of the semiconductor's range of chemical potentials favours it least", "the search could add or remove outer atoms, so the element that meets the contact needn't be the one that usually ends this face"], "electron_barrier_eV": 2.57, "hole_barrier_eV": 3.04, "hse06_band_gap_eV": 5.61, "interface_energy_J_per_m2": 3.27, "interface_energy_with_no_reservoir_J_per_m2": 3.49, "values_are": "means over the cells", "cells_without_a_result": 0, "barrier_standard_error_eV": 0.28, "barrier_standard_error_is": "from these cells' scatter", "chemical_potentials_against_the_elements_eV": {"Al": -1.63, "N": -1.63, "Ta": -0.88, "B": -0.88}, "cells": [{"contact_face": "(021)", "contact_strains_percent": [0.2, -5.2], "area_angstrom2": 66.8, "formula": "Al72B37N72Ta40", "electron_barrier_eV": 2.84, "hole_barrier_eV": 2.76, "interface_energy_J_per_m2": 3.15, "rough_electron_barrier_at_the_opposite_face_eV": 1.57, "k_mesh": [4, 4, 1], "largest_force_eV_per_angstrom": 0.055, "relaxation_settled": true, "thickest_mixed_layer_angstrom": 0.0, "contact_atoms": 77, "contact_atoms_over_3.6_angstrom_from_the_semiconductors": 50, "structure_from_the_learned_potential": {"lattice_angstrom": [[6.212, 0.0, 0.0], [0.0, 10.759, 0.0], [1.551, 4.684, 35.646]], "species": ["Ta", "Ta", "Ta", "Ta", "Ta", "Ta", "Ta", "Ta", "B", "B", "B", "B", "B", "B", "B", "B", "Ta", "Ta", "Ta", "Ta", "Ta", "Ta", "Ta", "Ta", "N", "N", "N", "N", "N", "N", "N", "N", "Al", "Al", "Al", "Al", "Al", "Al", "Al", "Al", "N", "N", "N", "N", "N", "N", "N", "N", "Al", "Al", "Al", "Al", "Al", "Al", "Al", "Al", "N", "N", "N", "N", "N", "N", "N", "N", "Al", "Al", "Al", "Al", "Al", "Al", "Al", "Al", "N", "N", "N", "N", "N", "N", "N", "N", "Al", "Al", "Al", "Al", "Al", "Al", "Al", "Al", "N", "N", "N", "N", "N", "N", "N", "N", "Al", "Al", "Al", "Al", "Al", "Al", "Al", "Al", "N", "N", "N", "N", "N", "N", "N", "N", "Al", "Al", "Al", "Al", "Al", "Al", "Al", "Al", "N", "N", "N", "N", "N", "N", "N", "N", "Al", "Al", "Al", "Al", "Al", "Al", "Al", "Al", "N", "N", "N", "N", "N", "N", "N", "N", "Al", "Al", "Al", "Al", "Al", "Al", "Al", "Al", "N", "N", "N", "N", "N", "N", "N", "N", "Al", "Al", "Al", "Al", "Al", "Al", "Al", "Al", "B", "B", "B", "B", "B", "Ta", "Ta", "Ta", "Ta", "Ta", "Ta", "Ta", "Ta", "B", "B", "B", "B", "B", "B", "B", "B", "Ta", "Ta", "Ta", "Ta", "Ta", "Ta", "Ta", "Ta", "B", "B", "B", "B", "B", "B", "B", "B", "Ta", "Ta", "Ta", "Ta", "Ta", "Ta", "Ta", "Ta", "B", "B", "B", "B", "B", "B", "B", "B"], "cartesian_positions_angstrom": [[1.554, 1.298, -15.002], [4.66, 1.298, -15.002], [6.213, 6.706, -14.991], [3.107, 6.706, -14.991], [6.213, 3.714, -14.802], [3.107, 3.713, -14.803], [1.554, 9.088, -14.723], [4.66, 9.088, -14.723], [4.661, 5.242, -13.947], [1.555, 5.242, -13.947], [3.107, 10.625, -13.878], [0.001, 10.625, -13.878], [0.002, 1.66, -13.317], [3.108, 1.66, -13.318], [4.661, 7.025, -13.276], [1.555, 7.025, -13.275], [4.662, 3.161, -12.445], [1.556, 3.161, -12.445], [0.003, 8.497, -12.213], [3.109, 8.497, -12.213], [0.003, 5.548, -12.204], [3.109, 5.548, -12.204], [4.662, 0.306, -12.19], [1.556, 0.306, -12.19], [3.107, 10.71, -10.437], [0.001, 10.71, -10.437], [4.659, 8.089, -10.323], [1.553, 8.089, -10.323], [1.555, 2.645, -10.335], [4.661, 2.645, -10.335], [0.001, 5.408, -10.142], [3.107, 5.408, -10.142], [3.108, 1.794, -9.715], [0.002, 1.794, -9.715], [1.554, 4.47, -9.658], [4.66, 4.47, -9.658], [1.555, 9.822, -9.641], [4.661, 9.821, -9.641], [0.0, 7.179, -9.617], [3.106, 7.179, -9.617], [0.0, 1.775, -7.838], [3.106, 1.775, -7.838], [1.553, 9.876, -7.798], [4.659, 9.876, -7.798], [1.553, 4.462, -7.782], [4.658, 4.462, -7.782], [3.106, 7.196, -7.762], [-0.0, 7.196, -7.762], [4.659, 2.676, -7.181], [1.553, 2.676, -7.181], [6.211, 5.37, -7.17], [3.105, 5.37, -7.17], [3.105, 0.011, -7.16], [6.211, 0.011, -7.16], [1.552, 8.077, -7.138], [4.658, 8.077, -7.138], [-0.0, 0.0, -5.29], [3.106, 0.0, -5.29], [1.553, 2.68, -5.299], [6.211, 5.378, -5.288], [4.659, 2.68, -5.299], [3.106, 5.378, -5.288], [1.553, 8.075, -5.272], [4.658, 8.075, -5.272], [4.658, 9.865, -4.662], [1.553, 9.865, -4.662], [6.212, 1.794, -4.667], [4.658, 4.48, -4.674], [3.106, 1.794, -4.667], [1.552, 4.48, -4.674], [6.211, 7.17, -4.665], [3.105, 7.17, -4.665], [4.659, 9.863, -2.781], [1.553, 9.863, -2.781], [6.212, 1.793, -2.781], [4.659, 4.483, -2.781], [3.106, 1.793, -2.781], [1.553, 4.483, -2.781], [6.212, 7.173, -2.781], [3.106, 7.173, -2.781], [0.0, 0.0, -2.193], [3.106, 0.0, -2.193], [1.553, 2.69, -2.193], [6.212, 5.38, -2.193], [4.659, 2.69, -2.193], [3.106, 5.38, -2.193], [1.553, 8.069, -2.193], [4.659, 8.069, -2.193], [0.0, 0.0, -0.294], [3.106, 0.0, -0.294], [1.553, 2.69, -0.294], [6.212, 5.38, -0.294], [4.659, 2.69, -0.294], [3.106, 5.38, -0.294], [1.553, 8.069, -0.294], [4.659, 8.069, -0.294], [4.659, 9.863, 0.294], [1.553, 9.863, 0.294], [6.212, 1.793, 0.294], [4.659, 4.483, 0.294], [3.106, 1.793, 0.294], [1.553, 4.483, 0.294], [6.212, 7.173, 0.294], [3.106, 7.173, 0.294], [4.659, 9.863, 2.193], [1.553, 9.863, 2.193], [6.212, 1.793, 2.193], [4.659, 4.483, 2.193], [3.106, 1.793, 2.193], [1.553, 4.483, 2.193], [6.212, 7.173, 2.193], [3.106, 7.173, 2.193], [0.0, 0.0, 2.781], [3.106, 0.0, 2.781], [1.553, 2.69, 2.781], [6.212, 5.38, 2.781], [4.659, 2.69, 2.781], [3.106, 5.38, 2.781], [1.553, 8.069, 2.781], [4.659, 8.069, 2.781], [-0.004, -0.001, 4.699], [3.11, -0.001, 4.699], [1.553, 2.684, 4.682], [6.211, 5.382, 4.683], [4.659, 2.685, 4.683], [3.107, 5.382, 4.683], [1.553, 8.072, 4.691], [4.659, 8.076, 4.687], [4.659, 9.86, 5.284], [1.553, 9.866, 5.268], [6.212, 1.796, 5.268], [4.659, 4.478, 5.252], [3.106, 1.797, 5.268], [1.553, 4.478, 5.25], [6.207, 7.176, 5.258], [3.11, 7.176, 5.257], [1.553, 4.475, 7.146], [4.659, 4.472, 7.15], [1.554, 9.869, 7.184], [6.202, 7.18, 7.17], [3.117, 7.18, 7.17], [6.213, 1.802, 7.185], [3.106, 1.802, 7.185], [4.66, 9.854, 7.236], [0.001, 5.373, 7.705], [3.105, 5.373, 7.705], [1.554, 8.063, 7.725], [0.012, 0.018, 7.752], [3.095, 0.018, 7.752], [4.659, 2.696, 7.758], [1.553, 2.702, 7.76], [4.659, 8.047, 7.772], [3.105, 5.366, 9.59], [6.21, 5.365, 9.59], [1.553, 8.066, 9.624], [0.021, 0.031, 9.687], [3.085, 0.031, 9.687], [4.657, 2.687, 9.706], [1.551, 2.698, 9.707], [4.658, 8.054, 9.809], [4.659, 9.96, 10.211], [1.552, 9.84, 10.268], [4.656, 4.486, 10.276], [1.551, 4.488, 10.303], [0.108, 7.078, 10.319], [2.994, 7.078, 10.321], [3.097, 1.841, 10.348], [0.005, 1.841, 10.348], [4.658, 7.964, 11.44], [6.201, 4.275, 12.271], [3.115, 4.275, 12.272], [4.659, 9.529, 12.283], [1.552, 9.582, 12.354], [0.005, 0.34, 12.863], [3.1, 0.34, 12.862], [4.658, 5.79, 12.884], [1.552, 5.746, 12.942], [4.657, 2.785, 12.926], [1.551, 2.792, 12.933], [3.076, 8.156, 13.127], [0.029, 8.155, 13.126], [3.11, 4.297, 14.012], [6.205, 4.297, 14.012], [4.658, 9.65, 14.02], [1.552, 9.699, 14.057], [4.658, 0.715, 14.611], [1.553, 0.731, 14.63], [3.107, 6.107, 14.659], [6.209, 6.108, 14.659], [1.551, 7.635, 15.503], [4.657, 7.64, 15.485], [3.107, 2.265, 15.429], [6.208, 2.264, 15.429], [1.552, 4.648, 15.694], [4.658, 4.648, 15.693], [3.109, 10.045, 15.702], [6.206, 10.045, 15.702], [1.551, 0.84, 16.537], [4.657, 0.839, 16.534], [3.106, 6.189, 16.551], [6.208, 6.189, 16.551], [1.552, 2.59, 17.192], [4.658, 2.591, 17.191], [3.107, 7.968, 17.225], [6.209, 7.968, 17.225], [1.552, 9.515, 18.061], [4.658, 9.515, 18.062], [3.105, 4.115, 18.076], [6.21, 4.115, 18.076], [1.552, 6.519, 18.28], [4.658, 6.518, 18.28], [3.106, 1.16, 18.275], [6.21, 1.16, 18.275], [1.552, 2.683, 19.16], [4.658, 2.683, 19.16], [3.105, 8.066, 19.112], [6.211, 8.066, 19.112], [1.552, 4.434, 19.817], [4.658, 4.434, 19.817], [3.106, 9.852, 19.789], [6.211, 9.852, 19.789]]}, "structure_relaxed_in_r2scan": {"lattice_angstrom": [[6.212, 0.0, 0.0], [0.0, 10.759, 0.0], [1.552, 4.704, 35.659]], "species": ["Ta", "Ta", "Ta", "Ta", "Ta", "Ta", "Ta", "Ta", "B", "B", "B", "B", "B", "B", "B", "B", "Ta", "Ta", "Ta", "Ta", "Ta", "Ta", "Ta", "Ta", "N", "N", "N", "N", "N", "N", "N", "N", "Al", "Al", "Al", "Al", "Al", "Al", "Al", "Al", "N", "N", "N", "N", "N", "N", "N", "N", "Al", "Al", "Al", "Al", "Al", "Al", "Al", "Al", "N", "N", "N", "N", "N", "N", "N", "N", "Al", "Al", "Al", "Al", "Al", "Al", "Al", "Al", "N", "N", "N", "N", "N", "N", "N", "N", "Al", "Al", "Al", "Al", "Al", "Al", "Al", "Al", "N", "N", "N", "N", "N", "N", "N", "N", "Al", "Al", "Al", "Al", "Al", "Al", "Al", "Al", "N", "N", "N", "N", "N", "N", "N", "N", "Al", "Al", "Al", "Al", "Al", "Al", "Al", "Al", "N", "N", "N", "N", "N", "N", "N", "N", "Al", "Al", "Al", "Al", "Al", "Al", "Al", "Al", "N", "N", "N", "N", "N", "N", "N", "N", "Al", "Al", "Al", "Al", "Al", "Al", "Al", "Al", "N", "N", "N", "N", "N", "N", "N", "N", "Al", "Al", "Al", "Al", "Al", "Al", "Al", "Al", "B", "B", "B", "B", "B", "Ta", "Ta", "Ta", "Ta", "Ta", "Ta", "Ta", "Ta", "B", "B", "B", "B", "B", "B", "B", "B", "Ta", "Ta", "Ta", "Ta", "Ta", "Ta", "Ta", "Ta", "B", "B", "B", "B", "B", "B", "B", "B", "Ta", "Ta", "Ta", "Ta", "Ta", "Ta", "Ta", "Ta", "B", "B", "B", "B", "B", "B", "B", "B"], "cartesian_positions_angstrom": [[1.554, 1.212, -14.993], [4.658, 1.212, -14.993], [6.212, 6.63, -15.008], [3.106, 6.63, -15.007], [6.212, 3.647, -14.802], [3.106, 3.648, -14.803], [1.554, 9.02, -14.734], [4.658, 9.02, -14.734], [4.66, 5.184, -13.964], [1.553, 5.184, -13.964], [3.106, 10.551, -13.872], [0.0, 10.55, -13.868], [0.0, 1.57, -13.323], [3.106, 1.568, -13.321], [4.66, 6.948, -13.29], [1.553, 6.948, -13.29], [4.659, 3.098, -12.414], [1.553, 3.098, -12.414], [0.0, 8.424, -12.26], [3.106, 8.419, -12.254], [0.0, 5.471, -12.21], [3.106, 5.469, -12.214], [4.658, 0.228, -12.185], [1.554, 0.228, -12.185], [3.106, 10.732, -10.342], [0.0, 10.732, -10.34], [4.658, 8.098, -10.295], [1.554, 8.098, -10.295], [1.553, 2.633, -10.3], [4.66, 2.633, -10.3], [0.0, 5.418, -10.122], [3.106, 5.418, -10.122], [3.106, 1.786, -9.699], [0.0, 1.786, -9.698], [1.553, 4.472, -9.705], [4.659, 4.472, -9.705], [1.553, 9.831, -9.624], [4.659, 9.831, -9.624], [0.0, 7.189, -9.628], [3.106, 7.187, -9.626], [0.0, 1.785, -7.792], [3.106, 1.785, -7.793], [1.553, 9.876, -7.756], [4.659, 9.876, -7.756], [1.553, 4.468, -7.776], [4.659, 4.468, -7.776], [3.106, 7.2, -7.74], [0.0, 7.2, -7.742], [4.659, 2.69, -7.186], [1.553, 2.69, -7.186], [6.212, 5.371, -7.2], [3.106, 5.371, -7.199], [3.106, 0.017, -7.158], [6.212, 0.017, -7.158], [1.553, 8.078, -7.144], [4.659, 8.078, -7.144], [0.0, 0.004, -5.271], [3.106, 0.005, -5.271], [1.553, 2.688, -5.283], [6.212, 5.383, -5.287], [4.659, 2.688, -5.283], [3.106, 5.383, -5.287], [1.553, 8.077, -5.26], [4.659, 8.077, -5.26], [4.659, 9.867, -4.669], [1.553, 9.867, -4.669], [6.212, 1.799, -4.676], [4.659, 4.486, -4.688], [3.106, 1.799, -4.676], [1.553, 4.486, -4.688], [6.212, 7.17, -4.676], [3.106, 7.17, -4.676], [4.659, 9.863, -2.781], [1.553, 9.863, -2.781], [6.212, 1.793, -2.781], [4.659, 4.483, -2.781], [3.106, 1.793, -2.781], [1.553, 4.483, -2.781], [6.212, 7.173, -2.781], [3.106, 7.173, -2.781], [0.0, 0.0, -2.193], [3.106, 0.0, -2.193], [1.553, 2.69, -2.193], [6.212, 5.38, -2.193], [4.659, 2.69, -2.193], [3.106, 5.38, -2.193], [1.553, 8.069, -2.193], [4.659, 8.069, -2.193], [0.0, 0.0, -0.294], [3.106, 0.0, -0.294], [1.553, 2.69, -0.294], [6.212, 5.38, -0.294], [4.659, 2.69, -0.294], [3.106, 5.38, -0.294], [1.553, 8.069, -0.294], [4.659, 8.069, -0.294], [4.659, 9.863, 0.294], [1.553, 9.863, 0.294], [6.212, 1.793, 0.294], [4.659, 4.483, 0.294], [3.106, 1.793, 0.294], [1.553, 4.483, 0.294], [6.212, 7.173, 0.294], [3.106, 7.173, 0.294], [4.659, 9.863, 2.193], [1.553, 9.863, 2.193], [6.212, 1.793, 2.193], [4.659, 4.483, 2.193], [3.106, 1.793, 2.193], [1.553, 4.483, 2.193], [6.212, 7.173, 2.193], [3.106, 7.173, 2.193], [0.0, 0.0, 2.781], [3.106, 0.0, 2.781], [1.553, 2.69, 2.781], [6.212, 5.38, 2.781], [4.659, 2.69, 2.781], [3.106, 5.38, 2.781], [1.553, 8.069, 2.781], [4.659, 8.069, 2.781], [-0.005, 0.003, 4.69], [3.11, 0.003, 4.69], [1.553, 2.688, 4.671], [6.211, 5.39, 4.67], [4.659, 2.689, 4.671], [3.106, 5.39, 4.67], [1.553, 8.08, 4.68], [4.659, 8.084, 4.674], [4.659, 9.863, 5.305], [1.553, 9.872, 5.284], [6.211, 1.8, 5.28], [4.659, 4.483, 5.255], [3.106, 1.8, 5.28], [1.553, 4.484, 5.254], [6.206, 7.186, 5.269], [3.111, 7.186, 5.269], [1.553, 4.483, 7.132], [4.659, 4.48, 7.134], [1.553, 9.88, 7.187], [6.201, 7.193, 7.161], [3.116, 7.193, 7.161], [6.212, 1.809, 7.18], [3.105, 1.809, 7.18], [4.659, 9.858, 7.238], [-0.0, 5.385, 7.712], [3.106, 5.385, 7.712], [1.553, 8.072, 7.757], [0.009, 0.03, 7.785], [3.096, 0.03, 7.785], [4.659, 2.708, 7.78], [1.553, 2.712, 7.785], [4.659, 8.047, 7.83], [3.106, 5.366, 9.566], [6.211, 5.366, 9.566], [1.553, 8.076, 9.631], [0.017, 0.052, 9.696], [3.089, 0.052, 9.696], [4.659, 2.712, 9.684], [1.553, 2.719, 9.691], [4.658, 8.058, 9.782], [4.659, 9.955, 10.215], [1.553, 9.852, 10.261], [4.659, 4.516, 10.26], [1.553, 4.516, 10.288], [0.146, 7.039, 10.374], [2.96, 7.039, 10.373], [3.103, 1.863, 10.361], [0.003, 1.863, 10.361], [4.659, 7.933, 11.432], [6.205, 4.223, 12.226], [3.112, 4.223, 12.226], [4.659, 9.459, 12.266], [1.553, 9.539, 12.346], [0.006, 0.278, 12.849], [3.099, 0.278, 12.849], [4.658, 5.716, 12.874], [1.553, 5.684, 12.925], [4.658, 2.755, 12.945], [1.553, 2.754, 12.959], [3.062, 8.094, 13.128], [0.044, 8.094, 13.127], [3.111, 4.267, 13.986], [6.206, 4.267, 13.986], [4.659, 9.625, 13.995], [1.553, 9.68, 14.044], [4.658, 0.663, 14.588], [1.553, 0.685, 14.607], [3.108, 6.054, 14.643], [6.209, 6.054, 14.643], [1.553, 7.572, 15.519], [4.658, 7.579, 15.494], [3.107, 2.202, 15.424], [6.21, 2.202, 15.424], [1.553, 4.605, 15.673], [4.658, 4.605, 15.671], [3.109, 10.001, 15.69], [6.208, 10.001, 15.69], [1.553, 0.796, 16.527], [4.658, 0.79, 16.521], [3.108, 6.138, 16.554], [6.209, 6.138, 16.554], [1.552, 2.544, 17.173], [4.658, 2.539, 17.175], [3.107, 7.918, 17.228], [6.21, 7.918, 17.228], [1.552, 9.457, 18.073], [4.658, 9.457, 18.073], [3.106, 4.054, 18.083], [6.211, 4.054, 18.083], [1.553, 6.471, 18.284], [4.658, 6.473, 18.284], [3.106, 1.116, 18.265], [6.211, 1.116, 18.265], [1.552, 2.63, 19.171], [4.658, 2.629, 19.174], [3.106, 8.014, 19.124], [6.211, 8.014, 19.124], [1.552, 4.38, 19.807], [4.658, 4.378, 19.81], [3.105, 9.795, 19.789], [6.212, 9.795, 19.789]]}}, {"contact_face": "(111)", "contact_strains_percent": [-0.2, -4.4], "area_angstrom2": 58.5, "formula": "Al63B35N63Ta36", "electron_barrier_eV": 2.29, "hole_barrier_eV": 3.31, "interface_energy_J_per_m2": 3.4, "rough_electron_barrier_at_the_opposite_face_eV": 2.2, "k_mesh": [6, 4, 1], "largest_force_eV_per_angstrom": 0.032, "relaxation_settled": true, "thickest_mixed_layer_angstrom": 0.0, "contact_atoms": 71, "contact_atoms_over_3.6_angstrom_from_the_semiconductors": 48, "structure_from_the_learned_potential": {"lattice_angstrom": [[0.0, 5.38, 0.0], [-10.871, -2.69, 0.0], [1.087, -0.723, 36.198]], "species": ["B", "B", "B", "Ta", "Ta", "Ta", "Ta", "Ta", "Ta", "B", "B", "B", "B", "B", "B", "Ta", "Ta", "Ta", "Ta", "Ta", "Ta", "B", "B", "N", "N", "N", "N", "N", "N", "N", "Al", "Al", "Al", "Al", "Al", "Al", "Al", "N", "N", "N", "N", "N", "N", "N", "Al", "Al", "Al", "Al", "Al", "Al", "Al", "N", "N", "N", "N", "N", "N", "N", "Al", "Al", "Al", "Al", "Al", "Al", "Al", "N", "N", "N", "N", "N", "N", "N", "Al", "Al", "Al", "Al", "Al", "Al", "Al", "N", "N", "N", "N", "N", "N", "N", "Al", "Al", "Al", "Al", "Al", "Al", "Al", "N", "N", "N", "N", "N", "N", "N", "Al", "Al", "Al", "Al", "Al", "Al", "Al", "N", "N", "N", "N", "N", "N", "N", "Al", "Al", "Al", "Al", "Al", "Al", "Al", "N", "N", "N", "N", "N", "N", "N", "Al", "Al", "Al", "Al", "Al", "Al", "Al", "N", "N", "N", "N", "N", "N", "N", "Al", "Al", "Al", "Al", "Al", "Al", "Al", "B", "B", "B", "Ta", "Ta", "Ta", "B", "B", "Ta", "B", "Ta", "Ta", "B", "B", "B", "Ta", "Ta", "Ta", "Ta", "Ta", "Ta", "B", "B", "B", "B", "B", "B", "Ta", "Ta", "Ta", "Ta", "Ta", "Ta", "B", "B", "B", "B", "B", "B", "Ta", "Ta", "Ta", "Ta", "Ta", "Ta", "B", "B", "B"], "cartesian_positions_angstrom": [[-1.696, 0.257, -15.018], [-5.327, 2.944, -14.991], [-8.945, 0.247, -14.968], [-3.944, -0.541, -14.844], [-0.302, 2.123, -14.827], [-7.551, 2.117, -14.795], [-3.172, 2.108, -14.343], [-10.431, 2.094, -14.312], [-6.788, -0.585, -14.296], [-1.785, 3.999, -14.234], [-9.019, -1.394, -14.151], [-5.382, 1.296, -14.152], [-3.079, 3.943, -12.955], [-10.328, -1.491, -12.808], [-6.7, 1.22, -12.776], [-1.758, 0.342, -12.619], [-5.235, 3.062, -12.576], [-9.004, 0.352, -12.506], [-1.09, 3.016, -12.204], [-8.137, 3.01, -12.116], [-4.539, 0.363, -12.103], [-10.429, 2.352, -11.848], [-6.682, -0.357, -11.848], [-4.699, 2.634, -10.374], [-3.12, 0.051, -10.368], [-0.024, 5.343, -10.324], [-6.156, -0.036, -10.336], [-9.279, 0.003, -10.233], [-1.517, 2.707, -10.231], [-7.802, 2.724, -10.104], [-3.114, 1.821, -9.71], [-6.232, 1.796, -9.682], [-10.81, -0.911, -9.669], [-4.628, -0.991, -9.66], [-1.597, 4.515, -9.654], [-9.336, 1.755, -9.624], [-7.755, -0.859, -9.607], [-3.112, 1.8, -7.822], [-4.65, -0.91, -7.807], [-6.202, 1.775, -7.8], [-10.867, -0.912, -7.795], [-1.566, 4.499, -7.797], [-9.34, 1.791, -7.752], [-7.745, -0.88, -7.746], [-1.554, 2.688, -7.19], [-7.764, 2.685, -7.177], [-3.111, 0.013, -7.171], [-4.659, 2.677, -7.167], [-9.319, -0.003, -7.15], [-6.199, 0.0, -7.147], [-0.007, 0.0, -7.145], [-9.321, -0.005, -5.272], [-6.202, -0.001, -5.274], [-7.761, 2.685, -5.288], [-3.109, 0.003, -5.291], [-4.658, 2.69, -5.287], [-0.007, -0.0, -5.272], [-1.555, 2.69, -5.3], [-0.004, 1.794, -4.668], [-7.764, -0.901, -4.672], [-9.317, 1.792, -4.671], [-4.656, -0.898, -4.666], [-6.212, 1.794, -4.668], [-1.557, 4.481, -4.671], [-3.105, 1.795, -4.672], [0.0, 1.793, -2.781], [-7.765, -0.897, -2.781], [-9.318, 1.793, -2.781], [-4.659, -0.897, -2.781], [-6.212, 1.793, -2.781], [-1.553, 4.483, -2.781], [-3.106, 1.793, -2.781], [-9.318, 0.0, -2.193], [-6.212, 0.0, -2.193], [-7.765, 2.69, -2.193], [-3.106, 0.0, -2.193], [-4.659, 2.69, -2.193], [0.0, 0.0, -2.193], [-1.553, 2.69, -2.193], [-9.318, 0.0, -0.294], [-6.212, 0.0, -0.294], [-7.765, 2.69, -0.294], [-3.106, 0.0, -0.294], [-4.659, 2.69, -0.294], [0.0, 0.0, -0.294], [-1.553, 2.69, -0.294], [0.0, 1.793, 0.294], [-7.765, -0.897, 0.294], [-9.318, 1.793, 0.294], [-4.659, -0.897, 0.294], [-6.212, 1.793, 0.294], [-1.553, 4.483, 0.294], [-3.106, 1.793, 0.294], [0.0, 1.793, 2.193], [-7.765, -0.897, 2.193], [-9.318, 1.793, 2.193], [-4.659, -0.897, 2.193], [-6.212, 1.793, 2.193], [-1.553, 4.483, 2.193], [-3.106, 1.793, 2.193], [-9.318, 0.0, 2.781], [-6.212, 0.0, 2.781], [-7.765, 2.69, 2.781], [-3.106, 0.0, 2.781], [-4.659, 2.69, 2.781], [0.0, 0.0, 2.781], [-1.553, 2.69, 2.781], [-9.318, 0.002, 4.698], [-6.213, 0.0, 4.693], [-7.767, 2.689, 4.679], [-3.104, 0.003, 4.689], [-4.656, 2.686, 4.69], [0.0, 0.001, 4.695], [-1.554, 2.692, 4.687], [-0.006, 1.796, 5.264], [-7.764, -0.906, 5.259], [-9.313, 1.799, 5.265], [-4.655, -0.899, 5.256], [-6.218, 1.799, 5.257], [-1.555, 4.482, 5.263], [-3.1, 1.794, 5.268], [-4.655, -0.904, 7.164], [-6.228, 1.808, 7.171], [-1.557, 4.483, 7.179], [-7.761, -0.918, 7.174], [-0.01, 1.8, 7.183], [-3.089, 1.796, 7.192], [-9.309, 1.805, 7.188], [-6.21, 0.007, 7.698], [-9.308, -0.002, 7.709], [-0.008, 0.001, 7.728], [-4.659, 2.678, 7.731], [-3.115, -0.003, 7.742], [-1.546, 2.708, 7.77], [-7.765, 2.69, 7.785], [-6.211, 0.016, 9.58], [-9.291, -0.019, 9.596], [-4.656, 2.638, 9.646], [-0.026, -0.002, 9.65], [-3.142, -0.016, 9.666], [-1.517, 2.732, 9.763], [-7.781, 2.68, 9.856], [-4.726, -0.969, 10.214], [-10.797, -0.921, 10.209], [-7.729, -0.822, 10.255], [-9.404, 1.718, 10.285], [-3.09, 1.767, 10.305], [-1.594, 4.565, 10.333], [-6.17, 1.738, 10.357], [-5.831, 3.846, 12.387], [-2.279, 1.136, 12.413], [-9.493, 1.126, 12.422], [-8.014, 2.934, 12.485], [-0.828, 2.931, 12.536], [-4.416, 0.281, 12.667], [-2.214, -0.562, 12.829], [-5.862, 2.135, 12.867], [-0.044, 0.257, 12.9], [-9.522, -0.56, 12.988], [-7.292, 0.258, 13.011], [-3.677, 2.987, 13.026], [-0.019, 2.029, 14.528], [-7.293, 2.044, 14.57], [-3.682, -0.659, 14.634], [-5.885, 3.897, 14.737], [-9.492, 1.224, 14.721], [-2.235, 1.201, 14.732], [-1.51, 3.894, 15.142], [-8.749, -1.483, 15.166], [-5.141, 1.211, 15.186], [-0.094, 0.376, 15.323], [-7.351, 0.384, 15.364], [-3.73, 3.067, 15.372], [-5.064, 2.985, 16.784], [-1.431, 0.291, 16.762], [-8.682, 0.293, 16.764], [-3.667, -0.514, 16.954], [-0.039, 2.171, 16.921], [-7.291, 2.175, 16.952], [-6.538, -0.537, 17.419], [-2.911, 2.15, 17.404], [-10.158, 2.15, 17.396], [-5.14, 1.336, 17.601], [-1.513, 4.026, 17.571], [-8.762, -1.354, 17.588], [-6.461, 1.253, 18.997], [-2.831, 3.942, 18.971], [-10.078, -1.436, 18.97], [-5.064, 3.134, 19.173], [-1.434, 0.446, 19.151], [-8.682, 0.441, 19.169], [-7.931, 3.107, 19.647], [-4.311, 0.422, 19.64], [-0.684, 3.111, 19.612], [-6.536, -0.399, 19.833], [-2.909, 2.299, 19.811], [-10.153, 2.294, 19.806]]}, "structure_relaxed_in_r2scan": {"lattice_angstrom": [[0.0, 5.38, 0.0], [-10.871, -2.69, 0.0], [1.105, -0.705, 36.19]], "species": ["B", "B", "B", "Ta", "Ta", "Ta", "Ta", "Ta", "Ta", "B", "B", "B", "B", "B", "B", "Ta", "Ta", "Ta", "Ta", "Ta", "Ta", "B", "B", "N", "N", "N", "N", "N", "N", "N", "Al", "Al", "Al", "Al", "Al", "Al", "Al", "N", "N", "N", "N", "N", "N", "N", "Al", "Al", "Al", "Al", "Al", "Al", "Al", "N", "N", "N", "N", "N", "N", "N", "Al", "Al", "Al", "Al", "Al", "Al", "Al", "N", "N", "N", "N", "N", "N", "N", "Al", "Al", "Al", "Al", "Al", "Al", "Al", "N", "N", "N", "N", "N", "N", "N", "Al", "Al", "Al", "Al", "Al", "Al", "Al", "N", "N", "N", "N", "N", "N", "N", "Al", "Al", "Al", "Al", "Al", "Al", "Al", "N", "N", "N", "N", "N", "N", "N", "Al", "Al", "Al", "Al", "Al", "Al", "Al", "N", "N", "N", "N", "N", "N", "N", "Al", "Al", "Al", "Al", "Al", "Al", "Al", "N", "N", "N", "N", "N", "N", "N", "Al", "Al", "Al", "Al", "Al", "Al", "Al", "B", "B", "B", "Ta", "Ta", "Ta", "B", "B", "Ta", "B", "Ta", "Ta", "B", "B", "B", "Ta", "Ta", "Ta", "Ta", "Ta", "Ta", "B", "B", "B", "B", "B", "B", "Ta", "Ta", "Ta", "Ta", "Ta", "Ta", "B", "B", "B", "B", "B", "B", "Ta", "Ta", "Ta", "Ta", "Ta", "Ta", "B", "B", "B"], "cartesian_positions_angstrom": [[-1.72, 0.245, -15.026], [-5.353, 2.929, -14.97], [-8.969, 0.232, -14.953], [-3.969, -0.551, -14.827], [-0.321, 2.118, -14.815], [-7.573, 2.114, -14.778], [-3.198, 2.105, -14.334], [-10.459, 2.095, -14.312], [-6.815, -0.587, -14.292], [-1.809, 3.994, -14.223], [-9.049, -1.392, -14.132], [-5.408, 1.304, -14.137], [-3.108, 3.932, -12.935], [-10.372, -1.497, -12.764], [-6.733, 1.217, -12.736], [-1.784, 0.333, -12.678], [-5.25, 3.05, -12.542], [-9.03, 0.356, -12.472], [-1.126, 3.015, -12.174], [-8.169, 3.011, -12.13], [-4.555, 0.356, -12.101], [-10.456, 2.311, -11.799], [-6.701, -0.355, -11.835], [-4.702, 2.636, -10.35], [-3.141, 0.052, -10.324], [0.001, 5.34, -10.244], [-6.164, -0.037, -10.313], [-9.263, 0.012, -10.154], [-1.527, 2.698, -10.199], [-7.796, 2.736, -10.08], [-3.121, 1.817, -9.707], [-6.244, 1.796, -9.699], [-10.798, -0.909, -9.676], [-4.632, -0.988, -9.663], [-1.591, 4.528, -9.671], [-9.323, 1.766, -9.622], [-7.749, -0.861, -9.596], [-3.114, 1.803, -7.793], [-4.653, -0.909, -7.782], [-6.199, 1.774, -7.78], [-10.867, -0.908, -7.764], [-1.566, 4.5, -7.778], [-9.33, 1.794, -7.713], [-7.74, -0.882, -7.708], [-1.552, 2.692, -7.2], [-7.759, 2.684, -7.18], [-3.11, 0.013, -7.181], [-4.661, 2.678, -7.172], [-9.318, -0.001, -7.16], [-6.196, 0.002, -7.15], [-0.005, 0.002, -7.157], [-9.32, -0.005, -5.26], [-6.2, 0.001, -5.259], [-7.758, 2.685, -5.27], [-3.108, 0.004, -5.281], [-4.657, 2.692, -5.275], [-0.008, 0.0, -5.261], [-1.555, 2.693, -5.288], [-0.003, 1.795, -4.68], [-7.762, -0.9, -4.684], [-9.317, 1.792, -4.685], [-4.654, -0.896, -4.676], [-6.21, 1.795, -4.676], [-1.556, 4.482, -4.682], [-3.103, 1.796, -4.684], [0.0, 1.793, -2.781], [-7.765, -0.897, -2.781], [-9.318, 1.793, -2.781], [-4.659, -0.897, -2.781], [-6.212, 1.793, -2.781], [-1.553, 4.483, -2.781], [-3.106, 1.793, -2.781], [-9.318, 0.0, -2.193], [-6.212, 0.0, -2.193], [-7.765, 2.69, -2.193], [-3.106, 0.0, -2.193], [-4.659, 2.69, -2.193], [0.0, 0.0, -2.193], [-1.553, 2.69, -2.193], [-9.318, 0.0, -0.294], [-6.212, 0.0, -0.294], [-7.765, 2.69, -0.294], [-3.106, 0.0, -0.294], [-4.659, 2.69, -0.294], [0.0, 0.0, -0.294], [-1.553, 2.69, -0.294], [0.0, 1.793, 0.294], [-7.765, -0.897, 0.294], [-9.318, 1.793, 0.294], [-4.659, -0.897, 0.294], [-6.212, 1.793, 0.294], [-1.553, 4.483, 0.294], [-3.106, 1.793, 0.294], [0.0, 1.793, 2.193], [-7.765, -0.897, 2.193], [-9.318, 1.793, 2.193], [-4.659, -0.897, 2.193], [-6.212, 1.793, 2.193], [-1.553, 4.483, 2.193], [-3.106, 1.793, 2.193], [-9.318, 0.0, 2.781], [-6.212, 0.0, 2.781], [-7.765, 2.69, 2.781], [-3.106, 0.0, 2.781], [-4.659, 2.69, 2.781], [0.0, 0.0, 2.781], [-1.553, 2.69, 2.781], [-9.316, 0.002, 4.688], [-6.212, 0.002, 4.685], [-7.763, 2.69, 4.67], [-3.104, 0.003, 4.684], [-4.657, 2.688, 4.683], [0.002, 0.0, 4.684], [-1.554, 2.69, 4.675], [-0.006, 1.796, 5.267], [-7.762, -0.906, 5.269], [-9.308, 1.8, 5.272], [-4.658, -0.899, 5.269], [-6.216, 1.801, 5.273], [-1.553, 4.48, 5.267], [-3.102, 1.797, 5.278], [-4.659, -0.904, 7.165], [-6.225, 1.809, 7.173], [-1.551, 4.478, 7.165], [-7.758, -0.915, 7.167], [-0.012, 1.798, 7.166], [-3.092, 1.799, 7.187], [-9.302, 1.804, 7.177], [-6.212, 0.013, 7.732], [-9.311, -0.004, 7.72], [-0.001, -0.0, 7.738], [-4.66, 2.677, 7.771], [-3.108, -0.006, 7.748], [-1.544, 2.704, 7.793], [-7.763, 2.692, 7.826], [-6.207, 0.021, 9.6], [-9.305, -0.024, 9.58], [-4.657, 2.641, 9.67], [-0.013, -0.011, 9.625], [-3.119, -0.026, 9.635], [-1.526, 2.716, 9.751], [-7.783, 2.694, 9.815], [-4.709, -0.952, 10.227], [-10.796, -0.938, 10.229], [-7.744, -0.811, 10.26], [-9.395, 1.714, 10.29], [-3.092, 1.744, 10.303], [-1.574, 4.553, 10.313], [-6.182, 1.75, 10.411], [-5.827, 3.842, 12.369], [-2.284, 1.13, 12.406], [-9.508, 1.111, 12.407], [-8.006, 2.905, 12.513], [-0.809, 2.922, 12.547], [-4.401, 0.256, 12.678], [-2.209, -0.582, 12.776], [-5.834, 2.117, 12.823], [-0.055, 0.257, 12.91], [-9.497, -0.58, 12.954], [-7.292, 0.251, 12.989], [-3.679, 2.984, 13.031], [-0.036, 2.01, 14.551], [-7.319, 2.027, 14.591], [-3.711, -0.665, 14.655], [-5.899, 3.874, 14.732], [-9.504, 1.207, 14.714], [-2.248, 1.195, 14.726], [-1.513, 3.886, 15.135], [-8.755, -1.495, 15.165], [-5.145, 1.208, 15.191], [-0.098, 0.377, 15.313], [-7.354, 0.38, 15.343], [-3.729, 3.068, 15.371], [-5.081, 2.979, 16.799], [-1.446, 0.283, 16.768], [-8.695, 0.284, 16.775], [-3.678, -0.515, 16.964], [-0.056, 2.173, 16.928], [-7.308, 2.171, 16.955], [-6.545, -0.534, 17.416], [-2.918, 2.15, 17.398], [-10.165, 2.151, 17.397], [-5.15, 1.344, 17.595], [-1.52, 4.035, 17.57], [-8.771, -1.347, 17.585], [-6.469, 1.253, 19.011], [-2.847, 3.943, 18.983], [-10.086, -1.432, 18.979], [-5.076, 3.141, 19.183], [-1.445, 0.454, 19.158], [-8.691, 0.451, 19.178], [-7.939, 3.116, 19.642], [-4.319, 0.433, 19.638], [-0.696, 3.116, 19.612], [-6.545, -0.387, 19.83], [-2.922, 2.312, 19.805], [-10.164, 2.308, 19.805]]}}], "notes_on_the_results": {"notes": ["the search could add or remove atoms at the chemical potentials given, as if from a reservoir, and the interface energy includes what that gained; had the two crystals been their only source, with pure elements left over, the same cells would give 3.49 J/m², or less if those elements reacted in turn"]}, "run_times": ["structure search with the learned potential PET-MAD, 2 runs (197 to 221 atoms): 1,084 to 1,301 s each on 16 vCPUs (AMD EPYC).", "r²SCAN relaxation in our DFT code, 2 runs (197 to 221 atoms): 252 to 272 s each on 16 vCPUs (AMD EPYC).", "r²SCAN single point in our DFT code (221 atoms): 773 s on 16 vCPUs (AMD EPYC).", "r²SCAN single point in our DFT code (197 atoms): 303 s on 16 vCPUs (AMD EPYC)."]}